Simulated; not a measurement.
{"formula": "Cr2GaC", "space_group": "P6_3/mmc", "property": "relaxed structure and ground state", "method": {"name": "LAK", "program": "VASP 6.6.1", "in_general": "The crystal is relaxed with density functional theory in VASP, a plane-wave PAW code, using LAK, a meta-GGA functional, with spin. DFT starts from a learned potential's guess (PET-MAD or PET-OMat) where that lies near the starting structure, and from the starting structure too where the guess goes far. A few collinear magnetic orders are tried wherever a moment survives, and the relaxation keeps the starting symmetry unless such an order lowers it. All this is at 0 K, for perfectly ordered crystals, without zero-point energy, spin–orbit coupling, a Hubbard U or long-range dispersion forces. VASP gives the energies, forces and stresses, and our own optimiser moves the atoms and the cell, with the stress corrected for the finite cutoff."}, "values": {"volume_Å3_per_atom": 12.41, "density_g_per_cm3": 6.21, "formation_energy_eV_per_atom": 0.002, "band_gap_eV": 0.0, "magnetic_order": "antiferromagnetic", "net_spin_moment_μB_per_formula_unit": 0.0, "largest_atomic_spin_moment_μB": 2.05}, "structure": {"cell": {"a": 2.997, "c": 12.769}, "sites": [["Cr", "4f", "1/3", "2/3", 0.5833], ["Ga", "2c", "1/3", "2/3", 0.25], ["C", "2a", 0, 0, 0]], "relaxed_in": "LAK", "starting_structure": "a calculated one from the Materials Project", "before_relaxation": {"space_group": "P6_3/mmc", "cell": {"a": 2.843, "c": 12.421}, "sites": [["Cr", "4f", "1/3", "2/3", 0.5855], ["Ga", "2c", "1/3", "2/3", 0.25], ["C", "2a", 0, 0, 0]]}}, "notes_on_the_results": {"notes": ["Relaxed Cr₂GaC: space group P6_3/mmc, 8 atoms in the primitive cell, 12.41 Å³ per atom, 6.21 g/cm³", "Neighbours: Cr has 3 C at 2.03 Å, 9 Cr (3 at 2.74 and 6 at 3.00 Å) and 3 Ga at 2.74 Å. Ga has 6 Cr at 2.74 Å and 6 Ga at 3.00 Å [anticuboctahedron]. C has 6 Cr at 2.03 Å [CCr₆ octahedron, angles 85 to 95°].", "Formation energy: 0.002 eV per atom, from antiferromagnetic bcc Cr (space group Im-3m), α-Ga (space group Cmce) and graphite (space group P6_3/mmc).", "Magnetism: antiferromagnetic, with no net moment. Spins are opposed in all of the Cr–Cr pairs at 2.74 Å and in none at 3.00 Å. The spins form (001) layers 2.1 to 4.3 Å apart, two up and two down. The moments within atomic spheres, whose radii are about 0.4 of each atom's shortest bond and so grow with it, are Cr ±2.05, Ga ±0.13 μB.", "This is the lowest state found from ten collinear starts. On the structure relaxed from parallel spins, rougher runs with fewer k-points give the states these energies in meV per Cr, by the share of Cr–Cr pairs that are opposed: this order (all at 2.80 Å and none at 4.23 Å), −113; all at 2.80 Å and all at 4.23 Å, −47; 1/3 at 2.80 Å and none at 4.23 Å, −43; half at 2.80 Å and half at 4.23 Å, −33; parallel, 0. With each relaxed and with the full k-points, this state lies 129 meV per Cr below parallel spins. The list leaves out further states, from −6.4 up.", "Band gap (LAK): none, so it is a metal. The density of states at the Fermi level, averaged over about 0.1 eV, is 0.31 per eV per atom."]}, "run_times": {"this_calculation": ["VASP, LAK single point, 10 runs (8 atoms): from 2.1 min (363 k-points, light settings) to 10 min (676 k-points, spin-polarised) on 4 vCPUs, summing to 43 min.", "VASP, LAK single point, 4 runs (16 atoms, 162 k-points, spin-polarised, light settings): 4.9 to 5.9 min each on 16 vCPUs, summing to 22 min.", "The learned potential PET-OMat, finite-difference Hessian to precondition DFT's relaxation, 5 runs: from 14 s to 17 s (both of those: 8 atoms) on 4 vCPUs (AMD EPYC), summing to 78 s.", "VASP, LAK relaxation, 5 runs (spin-polarised): from 5.5 min (8 atoms, 300 k-points, 4 steps) to 42 min (8 atoms, 363 k-points, 7 steps) on 16 vCPUs, summing to 94 min.", "VASP, LAK single point with band energies (8 atoms, 676 k-points, bands at 124 k-points, spin-polarised): 10 min on 16 vCPUs (AMD EPYC).", "Together these used 37 vCPU-hours."]}}